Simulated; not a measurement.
{"formula": "Zr3TiPd2", "space_group": "Cmmm", "property": "electric field gradients and quadrupole couplings", "method": {"name": "r²SCAN", "program": "our DFT code", "known_error": "In our tests on 74 crystals, none a known magnet or with a U, 83 quadrupole couplings lay typically 10% from the measured ones, but small ones can be far off, and in four salts with nearly degenerate d orbitals Fe's Mössbauer splittings were mostly 1.6 to 3 times too large."}, "notes": ["The gradients are for atoms at rest. Vzz is the tensor's principal value of largest size. A coupling is the size of eQVzz/h, for the isotope's tabulated quadrupole moment Q (Stone, IAEA, INDC(NDS)-0833, 2021). A site's number counts its element's sites in the structure's order.", "The gradient at Pd is what is left of large parts that cancel. In our repeats of gradients over 0.3 × 10²¹ V/m² that passed our other checks, our DFT code's and VASP's sizes differed by over a quarter at 3 of 36 sites of Pd and 12 of 55 of Pt.", "The gradients are those of the magnetic state, whose order, uneven filling of the orbitals or slight distortion can give a site a gradient or an asymmetry that the structure's symmetry forbids. Where it makes a site's atoms differ, the largest is given. An NQR line leaves out the hyperfine field of that order, which would split it."], "caution": "Some of these results are doubtful; see the notes after them.", "structure": {"cell": {"a": 4.726, "b": 14.977, "c": 3.257}, "sites": [["Zr", "2a", 0, 0, 0], ["Zr", "4i", 0, 0.328, 0], ["Ti", "2c", 0.5, 0, 0.5], ["Pd", "4j", 0, 0.1506, 0.5]], "relaxed_in": "r²SCAN", "starting_structure": "a calculated one from the Alexandria database"}, "values": {"sites": {"Zr1": {"Vzz_1e21_V_per_m2": -7.51, "asymmetry": 0.51, "isotope": "91Zr", "quadrupole_coupling_size_MHz": 31.9, "highest_NQR_line_MHz": 9.16}, "Zr2": {"Vzz_1e21_V_per_m2": 0.93, "asymmetry": 0.21, "isotope": "91Zr", "quadrupole_coupling_size_MHz": 3.95, "highest_NQR_line_MHz": 1.17}, "Ti": {"Vzz_1e21_V_per_m2": -3.03, "asymmetry": 0.82, "Vzz_axis": "along c", "isotope": "49Ti", "quadrupole_coupling_size_MHz": 18.1, "highest_NQR_line_MHz": 3.6}, "Pd": {"Vzz_1e21_V_per_m2": 6.13, "asymmetry": 0.44, "isotope": "105Pd", "quadrupole_coupling_size_MHz": 97.9, "highest_NQR_line_MHz": 28.4}}}, "ground_state": {"method": "r²SCAN", "program": "our DFT code", "energy_above_hull_meV_per_atom": 87, "magnetic_order": "antiferromagnetic"}, "notes_on_the_results": {"notes": ["At Zr1, Zr2 and Pd, a coarser mesh of k-points may change the gradient by up to a quarter, or by 0.04 × 10²¹ V/m² where it is small.", "Where the asymmetry is near 1, Vzz's sign and axis say little.", "The remaining notes are on the crystal's structure and ground state.", "Another structure of this formula, one from OQMD in space group P4mm, lies 68 meV per atom below the crystal.", "Only some starts reach its moments, and DFT often gives such a metal moments that the real one lacks, so this one's may not be real."]}, "run_times": {"this_property": ["Our DFT code, r²SCAN single point with electric field gradients, 2 runs (12 atoms, spin-polarised): 19 s (384 k-points) and 70 s (900 k-points) on 16 vCPUs."]}}